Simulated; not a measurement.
{"formula": "Rb2Pb2Te2S", "space_group": "C2/m", "property": "Bader charges", "method": {"name": "r²SCAN+rVV10, with Bader's analysis of the density", "program": "our DFT code", "known_error": "In our tests on over 100 crystals, our DFT code's and VASP's mean charges of an element differed by 0.01 e in the median, and by about 0.3 e at most, in perchlorates, where our DFT code's match a calculation with all the electrons."}, "notes": ["A Bader charge is not an oxidation state: in a salt it's usually smaller, and in an alloy it also counts how the atoms share the space.", "Our own script averages the atoms' charges, and gives any maximum of the density on a bond between two like atoms of a non-metal or metalloid to those atoms.", "The values leave out spin–orbit coupling.", "The remaining notes are on the crystal's structure and ground state.", "Without spin–orbit coupling, the gap in r²SCAN+rVV10 of a compound of Pb, Bi or Po can be far wider than the real one, as it is in PbTe and Bi₂Te₃.", "With spin–orbit coupling a gap in r²SCAN+rVV10 is usually too narrow, so it needn't be nearer the real one than the gap without."], "structure": {"cell": {"a": 16.154, "b": 4.927, "c": 8.149, "beta": 120.2}, "sites": [["Rb", "4i", 0.4619, 0, 0.6957], ["Pb", "4i", 0.1909, 0, 0.1064], ["Te", "4i", 0.1631, 0, 0.7063], ["S", "2a", 0, 0, 0]], "relaxed_in": "r²SCAN+rVV10", "starting_structure": "a calculated one from the Alexandria database"}, "values": {"mean_charges_e": {"Rb": 0.8, "Pb": 0.72, "Te": -0.92, "S": -1.2}, "mean_basin_volumes_Å3": {"Rb": 31.1, "Pb": 34.4, "Te": 55.4, "S": 37.6}}, "ground_state": {"method": "r²SCAN+rVV10", "program": "our DFT code", "energy_above_hull_meV_per_atom": 71, "magnetic_order": "none"}, "run_times": {"this_property": ["Our DFT code, r²SCAN+rVV10 single point with Bader charges (7 atoms, 135 k-points): 36 s on 4 vCPUs (Intel Xeon)."]}}